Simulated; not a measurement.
{"formula": "Mg2Rh5SnSi2", "space_group": "P4/mbm", "property": "optical response and colour of a metal", "method": {"name": "r²SCAN", "program": "dft", "known_error": "In our tests on 21 metals, its reflectance near 633 nm missed the measured one by 4 percentage points in the median, but by 19 to 28 in copper, TiN and AuAl₂, and in an earlier test by 38 in VN."}, "notes": ["The spectrum is that of independent particles, without local fields or spin–orbit coupling. The free electrons' damping isn't calculated, but taken as 0.1 eV. The transitions between bands are smeared by 0.1 eV, and their lifetimes, which would smooth peaks and dips, are left out.", "A reflectance is a flat surface's at normal incidence, and the colour is that of its mirror reflection in daylight. They and ε are means over polarisations. The film is free-standing and has that mean ε, and the sunlight is AM1.5G. The sphere is far smaller than the wavelength, and a value for a range is a mean over photon energy.", "The lowest plasmon is taken as the first energy at which ε₁ rises through zero with an ε₂ under 2, or under 5 if that zero is sharp. The strongest peak of energy loss can lie far higher. Over 8 eV ε₁ often grazes zero, so the plasmon can be many eV wide, and another zero could have counted. Its energy hasn't been tested against measurement."], "structure": {"cell": {"a": 9.524, "c": 3.366}, "sites": [["Mg", "4g", 0.1721, 0.6721, 0], ["Rh", "2c", 0, 0.5, 0.5], ["Rh", "8j", 0.0743, 0.211, 0.5], ["Sn", "2a", 0, 0, 0], ["Si", "4g", 0.3737, 0.8737, 0]], "relaxed_in": "r²SCAN", "starting_structure": "a calculated one from the Alexandria database"}, "values": {"unscreened_plasma_energy_of_free_electrons_eV": 3.4, "least_unscreened_plasma_energy_over_polarisations_eV": 2.17, "polarisation_of_plasmon_and_onset": "along c", "lowest_plasmon_eV": 13.35, "interband_onset_eV": null, "reflectance_percent": {"450 nm": 48, "550 nm": 55, "633 nm": 56, "650 nm": 56}, "permittivity_at_633_nm": {"ε1": -2.1, "ε2": 16}, "interband_ε2": {"0.5 eV": 56, "0.75 eV": 38, "1 eV": 36, "1.25 eV": 29, "1.5 eV": 21, "2 eV": 16, "3 eV": 10, "5 eV": 8.0}, "plasmonic_quality_−ε1/ε2_at_633_nm": 0.13, "colour_CIELAB": {"L*": 79, "a*": 0, "b*": 6, "C*": 6}, "sunlight_absorbed_by_an_opaque_piece_percent": 43, "daylight_through_a_10_nm_film_percent": 30, "width_of_hyperbolic_range_eV": 0.0, "absorption_of_a_small_sphere_in_water_um2_per_um3": {"400 to 700 nm": 19, "700 to 1350 nm": 5.3}, "mean_interband_ε2_from_800_to_2500_nm": 34}, "ground_state": {"method": "r²SCAN", "program": "dft", "energy_above_hull_meV_per_atom": 12, "magnetic_order": "none"}, "notes_on_the_results": {"notes": ["The free electrons' plasma energy is 3.40 eV (2.2 across c and 5.0 along c). The plasmon is given for light polarised along c, where the crystal conducts best. That polarisation's ε₁ first rises through zero at 3.89 eV, but with an ε₂ of 6.4 that is too damped to count as a plasmon. The lowest zero that is sharp, or has little loss, is the plasmon at 13.35 eV.", "Up to 8 eV, the mean ε₂ of the transitions between bands has a local peak of 8.0 at 5.0 eV. For light polarised along c, the ε₂ of the transitions between bands is already over 1 at 0.3 eV, the lowest energy that is looked at, so no onset is given. A clear window, in which it stays under 1 just above the plasmon, is looked for only where the plasmon lies under 5 eV.", "At 633 nm, by axis, ε is 4.6 + 17i across c and −16 + 14i along c. Depending on the polarisation, it reflects 48% across c and 74% along c, a contrast of 26 points.", "The absorption of a small sphere of it in water has no strong, clear peak between 0.5 and 5 eV, but rises to 45 μm² per μm³ by 5 eV. The sphere's plasmon needs ε₁ near −3.5 and a small ε₂.", "From 0.42 eV to 2.73 eV, ε₁ is negative for one polarisation and positive for another, and that is the widest of several such stretches. But to count as hyperbolic it has to be larger in size than ε₂ in both, and no such range is 0.05 eV wide. Within that stretch it comes nearest at 1.76 eV, where ε is 5.4 + 17i across c and −19 + 20i along c."]}, "run_times": {"this_property": ["r²SCAN single point with independent-particle optics (20 atoms, 224 k-points, 112-point k-mesh for the optics, 274 bands, k·p interpolation between the k-points): 4.6 min on 4 vCPUs (Intel Xeon)."]}}